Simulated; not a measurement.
{"formula": "Sr3Ga3Ge2NbO14", "space_group": "P321", "property": "quasiparticle band gap", "method": {"name": "G₀W₀ from r²SCAN, without phonons or spin–orbit coupling, but for the values that name the coupling", "program": "dft", "known_error": "In our tests on 47 oxides of early transition metals, G₀W₀ from r²SCAN was nearly always too wide: by 0.3 eV on average against ten band gaps, and by 1.2 against 37 edges of absorption. With Ti, V or Cr that is probably partly because our basis is incomplete."}, "notes": ["For the gap with spin–orbit coupling, each band edge is moved as the coupling moves it in r²SCAN.", "Excitons absorb light below this gap: by some tens of meV in a covalent semiconductor, by up to several tenths of an eV in an oxide, and by 1 to 4 eV where molecular ions or separate groups, such as NO₂⁻ or VO₄³⁻, hold them.", "The DFT code gives the quasiparticle levels, and our own scripts extrapolate them in plane waves and k-points and interpolate them onto a denser mesh of k-points.", "Coordinates of k are in the reciprocal axes of the conventional cell."], "caution": "Some of these results are doubtful; see the notes after them.", "structure": {"cell": {"a": 8.39, "c": 5.12}, "sites": [["Sr", "3e", 0.4247, 0, 0], ["Ga", "3f", 0.7519, 0, 0.5], ["Ge", "2d", "1/3", "2/3", 0.4686], ["Nb", "1a", 0, 0, 0], ["O", "2d", "1/3", "2/3", 0.8034], ["O", "6g", 0.0897, 0.2183, 0.7666], ["O", "6g", 0.1587, 0.6951, 0.3201]], "relaxed_in": "r²SCAN", "starting_structure": "a calculated one from the Materials Cloud three-dimensional crystals database, as copied in the data set Massive Atomic Diversity"}, "values": {"band_gap_eV": 5.88, "gap_type": "indirect, but nearly direct", "valence_top_at": "M", "conduction_bottom_at": "Γ", "least_direct_gap_eV": 5.92, "least_direct_gap_at": "Γ", "numerical_error_eV": 0.08, "quasiparticle_weight_at_valence_top": 0.76, "quasiparticle_weight_at_conduction_bottom": 0.81, "gap_between_the_same_states_in_r²SCAN_eV": 4.08, "gap_between_the_same_states_with_bare_exchange_eV": 14.5, "band_gap_with_spin_orbit_eV": 5.88, "least_direct_gap_with_spin_orbit_eV": 5.92}, "ground_state": {"method": "r²SCAN", "program": "dft", "energy_above_hull_meV_per_atom": 0, "band_gap_eV": 4.05, "magnetic_order": "none"}, "notes_on_the_results": {"notes": ["Other k-points, in another valley or along a flat band, lie so near an edge in energy that whether the gap is direct is too close to tell. Taken at face value, the valence band is about as high at a point near k = (0, 0, 0.38) as at M.", "In r²SCAN the valence-band top is at a point near k = (0, 0, 0.38), where G₀W₀'s band is too near its own top to tell which is higher.", "On 18 k-points, with the screening and the empty bands cut off at 100 eV, G₀W₀'s gap is an unconverged 5.63 eV. Extrapolating the mesh, from 12 and 18 points, changes that by −0.04 eV. Extrapolating the basis, by runs with harder PAW files and cutoffs of up to 260 eV on a coarser mesh, and by a remainder that is fitted to higher cutoffs in small cells, changes it by +0.29 eV. The numerical error is about ±0.08 eV, mostly from the basis.", "Spin–orbit coupling changes r²SCAN's gap by under 0.02 eV."]}, "run_times": {"this_property": ["G₀W₀@r²SCAN quasiparticle energies with their ground state, 4 runs (23 atoms): from 15 s (2 k-points, 806 bands, 100 eV screening cutoff) to 92 s (2 k-points, 1,611 bands, 165 eV screening cutoff) on 4 vCPUs (AMD EPYC), summing to 3.6 min.", "G₀W₀@r²SCAN quasiparticle energies with their ground state, 2 runs (23 atoms): 33 s (18 k-points, 806 bands, 100 eV screening cutoff) and 1.7 min (2 k-points, 3,080 bands, 260 eV screening cutoff) on 16 vCPUs (AMD EPYC).", "r²SCAN single point with band energies (23 atoms, 36 k-points, bands at 6 k-points): 18 s on 4 vCPUs (AMD EPYC).", "r²SCAN+SOC single point with band energies (23 atoms, 36 k-points, with a search for the band edges over many further k-points): 30 s on 16 vCPUs (AMD EPYC).", "Together these used 59 vCPU-minutes."]}}